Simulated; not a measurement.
{"reaction": "Mg(thd)2 + H2O → Mg(OH)(thd) + Hthd", "what": "Exchange of thd in bis(2,2,6,6-tetramethyl-3,5-heptanedionato)magnesium with H2O, in the gas", "ligands": {"thd": "2,2,6,6-tetramethyl-3,5-heptanedionato", "OH": "hydroxo"}, "about": "Each species is calculated as one uncharged molecule in vacuum, in its lowest form found, whatever its form in a real solid, liquid or vapour. Molecules are chosen to fill series, and some have never been made.", "series": ["Exchange of X in MgX2 with H2O, in the gas", "Exchange of thd in Mg(thd)2 with a co-reactant, in the gas"], "method": {"program": "The DFT code, in Gaussian basis sets, with all electrons and scalar relativity (X2C).", "structures": "Shapes, conformers and spins were searched with the learned potential OrbMol-v2. The lowest few of each spin were then relaxed in PBE0-D3(BJ), which also gave the harmonic vibrations. That used x2c-TZVPPall on C and H, and the energies' basis on other atoms.", "energies": "Single points on those structures, each with a search for lower electronic states, in x2c-TZVPPall (quadruple zeta from K on) with added diffuse functions, and with no counterpoise correction. Open shells are unrestricted, and so is a singlet where that lowers it. Each species has the spin that is lowest in ωB97M-V, which is the main method. ωB97M(2) is a double hybrid.", "thermal_terms": "An ideal gas at 1 bar, of rigid rotors with PBE0-D3(BJ)'s unscaled harmonic vibrations. The entropy of modes under about 100 cm⁻¹ is damped by Grimme's formula. Only one conformer counts, so entropies and free energies of floppy molecules are rough. All the methods share these terms, and the spin–orbit shift.", "charges_and_bond_orders": "Intrinsic charges and spin populations come from the DFT code's own form of intrinsic atomic orbitals, and bond orders are Wiberg–Mayer indices in similar orbitals.", "spin_orbit_coupling": "Only degenerate radicals' first-order lowering is counted, from their PBE0 orbitals, or for a free atom from the DFT code's built-in PBE atom."}, "check_against_measurements": "This reaction counts as unchecked, as the check had too few cases like it. On 30 measured exchange enthalpies (nearly all the mean, per ligand, of replacing all of a centre's halides, methyls or hydrides with HF or water), ωB97M-V is off by a mean of 5 kJ/mol (11%), and passes the marks that were set beforehand.", "check_of_the_search": "Of 139 random reactions that were searched again, with 2.5 times the effort and other random starts, 0 of 263 species and 2 of 32 saddles came out over 4 kJ/mol lower. The largest fall in a barrier was 41 kJ/mol (13%). The reaction enthalpies moved by a mean of 0.1 kJ/mol (0.04%). That leaves out 1 whose repeat hadn't ended.", "products_less_reactants": {"enthalpy_at_298_K_kJ_per_mol": {"ωB97M-V": 137.8, "PBE0-D3(BJ)": 136.9, "r²SCAN-D4": 137.8, "ωB97M(2)": 138.4}, "agreement": "The 4 values agree on its sign. They span 2 kJ/mol, or 1% of ωB97M-V's.", "its_parts_kJ_per_mol": {"ωB97M-V electronic energy": 139.5, "spin–orbit shift": 0.0, "PBE0-D3(BJ) zero-point energy": 2.2, "heating to 298 K": -3.9}, "PBE0-D3(BJ)_entropy_at_298_K_J_per_mol_K": 68, "ωB97M-V_Gibbs_energy_at_1_bar_kJ_per_mol": {"298 K": 118, "500 K": 102, "700 K": 85}, "D3(BJ)_dispersion's_part_of_PBE0's_value_kJ_per_mol": 9.9}, "barrier": {"path": "One step, in the reactant's spin, in which one molecule of the co-reactant binds to the centre, and passes a hydrogen to the leaving ligand's donor atom. No other mechanism was searched, and one may be faster. Any complex of the two reactants isn't calculated here. Where a Lewis acid meets a base such as NH3 or H2O, the barrier from their complex can be higher by 100 kJ/mol or more.", "no_result": "In 32 tries the learned potential OrbMol-v2 found no saddle point that joins these reactants and products. That doesn't show that there is none."}, "species": [{"species": "Mg(thd)2", "name": "bis(2,2,6,6-tetramethyl-3,5-heptanedionato)magnesium", "formula": "C22H38MgO4", "spin": "singlet", "starts_relaxed": {"by the learned potential": 72, "by DFT, until clearly higher": 2}, "in_PBE0-D3(BJ)": {"bonds_to_the_centre": [{"ligand": "thd", "count": 2, "binds": "by 2 of its 2 possible donor atoms", "distances_Å": {"Mg–O": [1.936, 1.936]}, "sum_of_those_bonds'_orders": 0.32, "ligand's_intrinsic_charge_e": -0.83}], "angles_degrees": {"O–Mg–O": [92, 119]}, "centre's_charge_e": {"intrinsic": 1.66, "Bader": 1.77}, "dipole_moment_D": 0.0, "highest_filled_level_eV": -6.61, "orbital_gap_eV": 5.38, "zero_point_energy_kJ_per_mol": 1485.6, "entropy_at_298_K_J_per_mol_K": 810, "strongest_harmonic_infrared_bands_[cm⁻¹,km/mol]": [[1496, 1006], [1566, 1057], [1633, 1099], [3046, 290], [3120, 314]], "atoms_Å": "Mg 0.000 0.000 0.000; C -1.667 0.379 5.167; C -1.761 0.935 3.753; C -1.325 2.403 3.757; C -3.209 0.835 3.265; C -0.885 0.202 2.737; O -0.952 0.652 1.555; C -0.086 -0.881 3.127; C 0.747 -1.613 2.270; C 1.580 -2.781 2.797; C 1.409 -3.042 4.287; C 1.164 -4.029 2.014; C 3.050 -2.464 2.505; O 0.880 -1.382 1.032; H -2.320 0.957 5.825; H -1.988 -0.663 5.217; H -0.653 0.448 5.565; H -0.296 2.506 4.107; H -1.392 2.826 2.755; H -1.970 2.978 4.425; H -3.304 1.234 2.256; H -3.863 1.402 3.930; H -3.549 -0.203 3.258; H -0.114 -1.172 4.161; H 0.378 -3.294 4.540; H 1.714 -2.183 4.888; H 2.036 -3.888 4.579; H 1.781 -4.878 2.315; H 0.119 -4.284 2.208; H 1.285 -3.870 0.943; H 3.200 -2.281 1.441; H 3.677 -3.304 2.808; H 3.377 -1.580 3.056; C -1.597 -2.188 -3.784; C -1.821 -0.673 -3.780; C -3.248 -0.371 -3.311; C -1.631 -0.133 -5.191; C -0.866 -0.072 -2.750; O -1.011 -0.511 -1.571; C 0.085 0.886 -3.125; C 1.002 1.491 -2.256; C 2.001 2.529 -2.767; C 1.888 2.814 -4.258; C 1.757 3.822 -1.985; C 3.405 2.003 -2.457; O 1.083 1.242 -1.016; H -1.736 -2.600 -2.785; H -0.587 -2.433 -4.121; H -2.306 -2.665 -4.463; H -3.439 0.704 -3.305; H -3.966 -0.839 -3.987; H -3.412 -0.756 -2.305; H -2.350 -0.612 -5.860; H -1.801 0.944 -5.240; H -0.632 -0.344 -5.576; H 0.113 1.180 -4.159; H 2.633 3.562 -4.539; H 2.075 1.922 -4.859; H 0.906 3.211 -4.524; H 2.494 4.574 -2.275; H 0.763 4.224 -2.191; H 1.841 3.645 -0.913; H 3.610 1.082 -3.008; H 3.514 1.799 -1.393; H 4.151 2.746 -2.750"}}, {"species": "H2O", "name": "water", "formula": "H2O", "smiles": "O", "spin": "singlet"}, {"species": "Mg(OH)(thd)", "name": "hydroxo(2,2,6,6-tetramethyl-3,5-heptanedionato)magnesium", "formula": "C11H20MgO3", "spin": "singlet", "starts_relaxed": {"by the learned potential": 32, "by DFT, until clearly higher": 2}, "in_PBE0-D3(BJ)": {"bonds_to_the_centre": [{"ligand": "OH", "count": 1, "distances_Å": {"Mg–O": 1.797}, "bond_order": 0.33, "relaxed_force_constant_N_per_m": 233, "ligand's_intrinsic_charge_e": -0.87}, {"ligand": "thd", "count": 1, "binds": "by 2 of its 2 possible donor atoms", "distances_Å": {"Mg–O": [1.923, 1.926]}, "sum_of_those_bonds'_orders": 0.33, "ligand's_intrinsic_charge_e": -0.83}], "angles_degrees": {"O–Mg–O": [92, 131, 137]}, "centre's_charge_e": {"intrinsic": 1.7, "Bader": 1.76}, "dipole_moment_D": 4.17, "highest_filled_level_eV": -7.0, "orbital_gap_eV": 5.48, "zero_point_energy_kJ_per_mol": 775.9, "entropy_at_298_K_J_per_mol_K": 568, "strongest_harmonic_infrared_bands_[cm⁻¹,km/mol]": [[781, 204], [1470, 335], [1489, 306], [1567, 605], [1636, 427]], "atoms_Å": "Mg 0.000 0.000 0.000; O -1.205 -0.102 1.329; H -2.133 -0.258 1.446; C -0.387 0.794 -4.558; C 0.668 -0.249 -4.179; C 0.077 -1.653 -4.342; C 1.873 -0.102 -5.098; C 0.990 -0.058 -2.700; O -0.005 -0.172 -1.918; C 2.295 0.220 -2.276; C 2.684 0.408 -0.944; C 4.137 0.705 -0.583; C 4.611 -0.404 0.361; C 5.069 0.775 -1.785; C 4.161 2.047 0.155; O 1.891 0.350 0.045; H 0.008 1.808 -4.457; H -0.689 0.652 -5.598; H -1.268 0.702 -3.924; H -0.798 -1.780 -3.704; H 0.810 -2.420 -4.082; H -0.222 -1.809 -5.380; H 1.557 -0.251 -6.132; H 2.318 0.893 -5.030; H 2.645 -0.842 -4.879; H 3.056 0.295 -3.031; H 4.608 -1.374 -0.140; H 3.967 -0.466 1.238; H 5.631 -0.196 0.691; H 4.781 1.567 -2.479; H 6.083 0.991 -1.441; H 5.101 -0.170 -2.331; H 3.832 2.860 -0.497; H 5.179 2.268 0.483; H 3.511 2.019 1.029"}}, {"species": "Hthd", "name": "2,2,6,6-tetramethyl-3,5-heptanedione (enol)", "formula": "C11H20O2", "smiles": "CC(C)(C)C(=O)/C=C(\\O)C(C)(C)C", "spin": "singlet"}], "run_times": ["search over shapes, conformers and spins, with the learned potential OrbMol-v2, 4 runs (3 to 65 atoms): 13 to 1,086 s each on 4 vCPUs (AMD EPYC).", "PBE0-D3(BJ) relaxations and vibrations, in the DFT code (65 atoms): 1,349 s on 32 vCPUs (Intel Xeon).", "single points in four functionals, with PBE0's charges and bond orders, in the DFT code (65 atoms): 654 s on 32 vCPUs (Intel Xeon).", "PBE0-D3(BJ) relaxations and vibrations, in the DFT code (3 atoms): 7 s on 4 vCPUs (AMD EPYC).", "single points in four functionals, with PBE0's charges and bond orders, in the DFT code (3 atoms): 13 s on 4 vCPUs (AMD EPYC).", "PBE0-D3(BJ) relaxations and vibrations, in the DFT code, 2 runs (33 to 35 atoms): 122 to 352 s each on 16 vCPUs (AMD EPYC).", "single points in four functionals, with PBE0's charges and bond orders, in the DFT code, 2 runs (33 to 35 atoms): 116 to 228 s each on 16 vCPUs (AMD EPYC).", "search for the saddle point, with the learned potential OrbMol-v2 (68 atoms): 5,254 s on 4 vCPUs (AMD EPYC)."]}